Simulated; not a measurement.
{"formula": "Li2BaHfS4", "space_group": "I-42m", "property": "spin–orbit splittings at the band edges", "method": {"name": "r²SCAN with spin–orbit coupling", "program": "dft", "known_error": "In our tests on 11 semiconductors with no atom heavier than tellurium, r²SCAN's split-off energies were typically 5% under the measured ones (in Carrier and Wei, arXiv:cond-mat/0403409), while its gaps are usually too narrow, and its spin splittings have had only one test against measurement (Sakano et al., arXiv:1205.3005)."}, "notes": ["The bands, and so the gap, were made self-consistent with spin–orbit coupling, with no atom moved.", "Coordinates of k are in the reciprocal axes of the conventional cell.", "The remaining notes are on the crystal's structure and ground state.", "The gap in r²SCAN is typically 20 to 30% too narrow, by our tests."], "values": {"r²SCAN_gap_without_the_coupling_eV": 3.31, "r²SCAN_gap_with_the_coupling_eV": 3.26, "valence_top_at": "zone-boundary point k = (0, 0, 1)", "conduction_bottom_at": "near k = (0.67, 0, 0)", "valence_spin_splitting_meV": 0, "valence_spin_splitting_coefficient_α_eV_Å": 0.06, "conduction_spin_splitting_meV": 81}, "structure": {"cell": {"a": 6.793, "c": 8.337}, "sites": [["Li", "4d", 0, 0.5, 0.25], ["Ba", "2a", 0, 0, 0], ["Hf", "2b", 0, 0, 0.5], ["S", "8i", 0.2018, 0.2018, 0.3324]], "relaxed_in": "r²SCAN", "starting_structure": "a calculated one from the Alexandria database"}, "ground_state": {"method": "r²SCAN", "program": "dft", "energy_above_hull_meV_per_atom": 71, "magnetic_order": "none"}, "notes_on_the_results": {"notes": ["Without the coupling, neither edge is a threefold level that lies clear of the other bands, so no split-off energy is given.", "Spins at the valence edge: the band's two branches lie within 1 meV of each other. Near the zone-boundary point k = (0, 0, 1) they part by 2αk, with a linear coefficient α of 0.06 eV Å across [0 0 1] and next to nothing along it. The spins turn the opposite way to k as k goes round the point, in Dresselhaus's pattern. Their component along any one axis makes up at most 50% of their squared length, with each direction of k weighted by its splitting squared. Rashba's pattern makes up 0% of the spins' squared length, with the same weights.", "Spins at the conduction edge: the band's two branches lie 81 meV apart. The edge is a valley away from the k-points at which time reversal makes them meet, so it has no linear coefficient. Of such points the band comes nearest to the edge at the zone-boundary point k = (0, 0, 1), 296 meV higher, near which its branches part by 2αk, with α of 0.65 eV Å across [0 0 1] and next to nothing along it."]}, "run_times": {"this_property": ["r²SCAN+SOC single point with band energies (8 atoms, 75 k-points, with a search for the band edges over many further k-points): 30 s on 16 vCPUs (Intel Xeon)."]}}